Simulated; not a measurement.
{"material": "amorphous Nb₀.₇Si₀.₃O₁.₇₁N₀.₄₃ on GaN", "family": "amorphous insulators on GaN and silicon carbide", "design": {"channel": "GaN", "host": "Nb", "guest": "Si", "share": 0.3, "nitrogen": 0.2}, "what": "one periodic stack of amorphous Nb₀.₇Si₀.₃O₁.₇₁N₀.₄₃ and GaN(0001), with two interfaces", "formula": "Ga120Nb25H18N137O68Si11", "method": "Quenched from the melt with the learned potential PET-MAD, and partly relaxed in r²SCAN with the channel's inner planes held. The barriers use this stack's line-up, HSE06 edges for the channel, and dielectric-dependent PBE0 edges for the vibrating glass. The channel is two mirrored halves, whose backs are capped with hydrogen and face each other across a gap.", "check_against_measurements": {"summary": "Barriers for holes were compared with 18 photoemission values from three groups, mostly of simple oxides on GaN. A change of insulator within one group's values was 0.63 eV off, against 1.03 eV for predicting no change, but among the metal oxides alone it was hardly better than predicting no change. Barriers for electrons failed the same check (1.6 eV off, no better than no change), and oxynitrides, the interface's own dipole and the other properties are unchecked.", "properties": {"barrier for holes": {"bar": "missed, with an error in a change of 0.63 eV, where 0.5 was allowed and predicting no change gives 1.03", "least_change_taken_as_resolved": "0.65 eV"}}, "failed": {"barrier for electrons": "an error in a change of 1.63 eV, against a bar of 0.50 and 1.60 for predicting no change"}}, "known_limit": "Against 12 measured cases on GaN and SiC, ten of this method's conduction edges were within about 0.8 eV, as often high as low. MgO's was about 3 eV too low, and that of an oxide of Al and Ti 1.5 eV too high. So a change in the barrier for electrons between insulators was no better than predicting none.", "caveats": ["By our own rule, a cell is partly crystallised if its cations' strongest Bragg peak is over half a perfect crystal's. Glassy ones have 0.15 to 0.4 of it, and some lie between.", "The hybrid's gaps of these glasses can miss those of real films by about 2 eV either way. Silica's is 9.9 eV against a measured 8.9 (Afanas'ev and Stesmans, 2000), and MgO's barriers on GaN are 2.3 eV for holes and 0.1 for electrons, against a measured 1.2 and 2.8 (Supardan and colleagues, 2019)."], "quench_ps": 13.8, "partly_crystallised": false, "strongest_bragg_peak_of_the_cations": 0.273, "barriers_ev": {"electrons": -0.263, "holes": 1.611}, "r2scan_gap_at_one_k_point_ev": 0.937, "largest_force_left_ev_angstrom": 0.099, "structure_from_learned_potential": {"lattice_angstrom": [[9.567, 5.524, 0.0], [-9.567, 5.524, 0.0], [0.0, 0.0, 48.3]], "sites_fractional": [["Ga", 0.0071, 0.5042, 0.58], ["Ga", 0.1655, 0.8333, 0.5821], ["Ga", 0.0024, 0.0057, 0.5821], ["Ga", 0.1759, 0.3405, 0.5819], ["Ga", 0.3422, 0.6729, 0.5801], ["Ga", 0.3363, 0.1681, 0.5801], ["Ga", 0.5226, 0.5146, 0.5811], ["Ga", 0.671, 0.8413, 0.5754], ["Ga", 0.5008, 0.9998, 0.5834], ["Ga", 0.6645, 0.331, 0.5833], ["Ga", 0.8189, 0.6619, 0.5814], ["Ga", 0.8374, 0.1746, 0.5811], ["N", 0.1723, 0.6716, 0.5671], ["N", 0.334, 0.9992, 0.5676], ["N", 0.1695, 0.1708, 0.5685], ["N", 0.3465, 0.5055, 0.5684], ["N", 0.5008, 0.8393, 0.5664], ["N", 0.5023, 0.3378, 0.5681], ["N", 0.6711, 0.6781, 0.5633], ["N", 0.8416, 0.011, 0.5671], ["N", 0.6658, 0.1659, 0.5684], ["N", 0.8348, 0.4999, 0.5694], ["N", 0.9946, 0.832, 0.57], ["N", 0.0074, 0.3383, 0.5676], ["Ga", 0.1676, 0.6678, 0.5271], ["Ga", 0.3339, 0.9992, 0.5276], ["Ga", 0.1671, 0.1676, 0.5277], ["Ga", 0.3357, 0.5007, 0.5278], ["Ga", 0.4989, 0.8344, 0.5265], ["Ga", 0.5004, 0.3341, 0.5276], ["Ga", 0.6667, 0.667, 0.5249], ["Ga", 0.8357, 0.0027, 0.5268], ["Ga", 0.6658, 0.166, 0.528], ["Ga", 0.8331, 0.4995, 0.528], ["Ga", 0.9989, 0.833, 0.5283], ["Ga", 0.0012, 0.3338, 0.5273], ["N", 0.0, 0.5, 0.5139], ["N", 0.1667, 0.8333, 0.5139], ["N", 0.0, 0.0, 0.5139], ["N", 0.1667, 0.3333, 0.5139], ["N", 0.3333, 0.6667, 0.5139], ["N", 0.3333, 0.1667, 0.5139], ["N", 0.5, 0.5, 0.5139], ["N", 0.6667, 0.8333, 0.5139], ["N", 0.5, 0.0, 0.5139], ["N", 0.6667, 0.3333, 0.5139], ["N", 0.8333, 0.6667, 0.5139], ["N", 0.8333, 0.1667, 0.5139], ["Ga", 0.0, 0.5, 0.4734], ["Ga", 0.1667, 0.8333, 0.4734], ["Ga", 0.0, 0.0, 0.4734], ["Ga", 0.1667, 0.3333, 0.4734], ["Ga", 0.3333, 0.6667, 0.4734], ["Ga", 0.3333, 0.1667, 0.4734], ["Ga", 0.5, 0.5, 0.4734], ["Ga", 0.6667, 0.8333, 0.4734], ["Ga", 0.5, 0.0, 0.4734], ["Ga", 0.6667, 0.3333, 0.4734], ["Ga", 0.8333, 0.6667, 0.4734], ["Ga", 0.8333, 0.1667, 0.4734], ["N", 0.1667, 0.6667, 0.4601], ["N", 0.3333, 1.0, 0.4601], ["N", 0.1667, 0.1667, 0.4601], ["N", 0.3333, 0.5, 0.4601], ["N", 0.5, 0.8333, 0.4601], ["N", 0.5, 0.3333, 0.4601], ["N", 0.6667, 0.6667, 0.4601], ["N", 0.8333, 1.0, 0.4601], ["N", 0.6667, 0.1667, 0.4601], ["N", 0.8333, 0.5, 0.4601], ["N", 0.0, 0.8333, 0.4601], ["N", 1.0, 0.3333, 0.4601], ["Ga", 0.1667, 0.6667, 0.4196], ["Ga", 0.3333, 1.0, 0.4196], ["Ga", 0.1667, 0.1667, 0.4196], ["Ga", 0.3333, 0.5, 0.4196], ["Ga", 0.5, 0.8333, 0.4196], ["Ga", 0.5, 0.3333, 0.4196], ["Ga", 0.6667, 0.6667, 0.4196], ["Ga", 0.8333, 1.0, 0.4196], ["Ga", 0.6667, 0.1667, 0.4196], ["Ga", 0.8333, 0.5, 0.4196], ["Ga", 0.0, 0.8333, 0.4196], ["Ga", 1.0, 0.3333, 0.4196], ["N", 0.0, 0.5, 0.4063], ["N", 0.1667, 0.8333, 0.4063], ["N", 0.0, 0.0, 0.4063], ["N", 0.1667, 0.3333, 0.4063], ["N", 0.3333, 0.6667, 0.4063], ["N", 0.3333, 0.1667, 0.4063], ["N", 0.5, 0.5, 0.4063], ["N", 0.6667, 0.8333, 0.4063], ["N", 0.5, 0.0, 0.4063], ["N", 0.6667, 0.3333, 0.4063], ["N", 0.8333, 0.6667, 0.4063], ["N", 0.8333, 0.1667, 0.4063], ["Ga", 0.0, 0.5, 0.3658], ["Ga", 0.1667, 0.8333, 0.3658], ["Ga", 0.0, 0.0, 0.3658], ["Ga", 0.1667, 0.3333, 0.3658], ["Ga", 0.3333, 0.6667, 0.3658], ["Ga", 0.3333, 0.1667, 0.3658], ["Ga", 0.5, 0.5, 0.3658], ["Ga", 0.6667, 0.8333, 0.3658], ["Ga", 0.5, 0.0, 0.3658], ["Ga", 0.6667, 0.3333, 0.3658], ["Ga", 0.8333, 0.6667, 0.3658], ["Ga", 0.8333, 0.1667, 0.3658], ["N", 0.1667, 0.6667, 0.3526], ["N", 0.3333, 1.0, 0.3526], ["N", 0.1667, 0.1667, 0.3526], ["N", 0.3333, 0.5, 0.3526], ["N", 0.5, 0.8333, 0.3526], ["N", 0.5, 0.3333, 0.3526], ["N", 0.6667, 0.6667, 0.3526], ["N", 0.8333, 1.0, 0.3526], ["N", 0.6667, 0.1667, 0.3526], ["N", 0.8333, 0.5, 0.3526], ["N", 0.0, 0.8333, 0.3526], ["N", 1.0, 0.3333, 0.3526], ["H", 0.3333, 1.0, 0.3314], ["H", 0.1667, 0.1667, 0.3314], ["H", 0.3333, 0.5, 0.3314], ["H", 0.5, 0.8333, 0.3314], ["H", 0.6667, 0.6667, 0.3314], ["H", 0.6667, 0.1667, 0.3314], ["H", 0.8333, 0.5, 0.3314], ["H", 0.0, 0.8333, 0.3314], ["H", 1.0, 0.3333, 0.3314], ["Ga", 0.9965, 0.4985, 0.0003], ["Ga", 0.164, 0.8332, 0.0017], ["Ga", 0.9979, 0.9982, 0.999], ["Ga", 0.1653, 0.3323, 0.9998], ["Ga", 0.3307, 0.6656, 0.0019], ["Ga", 0.335, 0.17, 0.0005], ["Ga", 0.5004, 0.5013, 0.0029], ["Ga", 0.6639, 0.8329, 0.9999], ["Ga", 0.4937, 0.9998, 0.9977], ["Ga", 0.6659, 0.3336, 0.0018], ["Ga", 0.83, 0.6684, 0.9976], ["Ga", 0.8314, 0.1612, 0.0029], ["N", 0.1627, 0.6638, 0.0135], ["N", 0.3317, 0.0017, 0.0135], ["N", 0.1653, 0.1658, 0.0124], ["N", 0.3302, 0.4983, 0.0146], ["N", 0.497, 0.8359, 0.0125], ["N", 0.5013, 0.3348, 0.0145], ["N", 0.6652, 0.6683, 0.014], ["N", 0.8323, 0.997, 0.0143], ["N", 0.6621, 0.1625, 0.0133], ["N", 0.8317, 0.5029, 0.013], ["N", 0.9976, 0.8326, 0.0133], ["N", 0.9993, 0.3324, 0.0135], ["Ga", 0.1659, 0.666, 0.0539], ["Ga", 0.3339, 0.0005, 0.0536], ["Ga", 0.1662, 0.1662, 0.0532], ["Ga", 0.3327, 0.4995, 0.0543], ["Ga", 0.5004, 0.8346, 0.0533], ["Ga", 0.5001, 0.3334, 0.0544], ["Ga", 0.6675, 0.6675, 0.0538], ["Ga", 0.8336, 0.999, 0.054], ["Ga", 0.6652, 0.1653, 0.0537], ["Ga", 0.8334, 0.5015, 0.0534], ["Ga", 0.999, 0.8331, 0.0533], ["Ga", 0.0007, 0.3337, 0.0538], ["N", 0.0, 0.5, 0.067], ["N", 0.1667, 0.8333, 0.067], ["N", 0.0, 0.0, 0.067], ["N", 0.1667, 0.3333, 0.067], ["N", 0.3333, 0.6667, 0.067], ["N", 0.3333, 0.1667, 0.067], ["N", 0.5, 0.5, 0.067], ["N", 0.6667, 0.8333, 0.067], ["N", 0.5, 0.0, 0.067], ["N", 0.6667, 0.3333, 0.067], ["N", 0.8333, 0.6667, 0.067], ["N", 0.8333, 0.1667, 0.067], ["Ga", 0.0, 0.5, 0.1075], ["Ga", 0.1667, 0.8333, 0.1075], ["Ga", 0.0, 0.0, 0.1075], ["Ga", 0.1667, 0.3333, 0.1075], ["Ga", 0.3333, 0.6667, 0.1075], ["Ga", 0.3333, 0.1667, 0.1075], ["Ga", 0.5, 0.5, 0.1075], ["Ga", 0.6667, 0.8333, 0.1075], ["Ga", 0.5, 0.0, 0.1075], ["Ga", 0.6667, 0.3333, 0.1075], ["Ga", 0.8333, 0.6667, 0.1075], ["Ga", 0.8333, 0.1667, 0.1075], ["N", 0.1667, 0.6667, 0.1208], ["N", 0.3333, 1.0, 0.1208], ["N", 0.1667, 0.1667, 0.1208], ["N", 0.3333, 0.5, 0.1208], ["N", 0.5, 0.8333, 0.1208], ["N", 0.5, 0.3333, 0.1208], ["N", 0.6667, 0.6667, 0.1208], ["N", 0.8333, 1.0, 0.1208], ["N", 0.6667, 0.1667, 0.1208], ["N", 0.8333, 0.5, 0.1208], ["N", 0.0, 0.8333, 0.1208], ["N", 1.0, 0.3333, 0.1208], ["Ga", 0.1667, 0.6667, 0.1613], ["Ga", 0.3333, 1.0, 0.1613], ["Ga", 0.1667, 0.1667, 0.1613], ["Ga", 0.3333, 0.5, 0.1613], ["Ga", 0.5, 0.8333, 0.1613], ["Ga", 0.5, 0.3333, 0.1613], ["Ga", 0.6667, 0.6667, 0.1613], ["Ga", 0.8333, 1.0, 0.1613], ["Ga", 0.6667, 0.1667, 0.1613], ["Ga", 0.8333, 0.5, 0.1613], ["Ga", 0.0, 0.8333, 0.1613], ["Ga", 1.0, 0.3333, 0.1613], ["N", 0.0, 0.5, 0.1746], ["N", 0.1667, 0.8333, 0.1746], ["N", 0.0, 0.0, 0.1746], ["N", 0.1667, 0.3333, 0.1746], ["N", 0.3333, 0.6667, 0.1746], ["N", 0.3333, 0.1667, 0.1746], ["N", 0.5, 0.5, 0.1746], ["N", 0.6667, 0.8333, 0.1746], ["N", 0.5, 0.0, 0.1746], ["N", 0.6667, 0.3333, 0.1746], ["N", 0.8333, 0.6667, 0.1746], ["N", 0.8333, 0.1667, 0.1746], ["Ga", 0.0, 0.5, 0.2151], ["Ga", 0.1667, 0.8333, 0.2151], ["Ga", 0.0, 0.0, 0.2151], ["Ga", 0.1667, 0.3333, 0.2151], ["Ga", 0.3333, 0.6667, 0.2151], ["Ga", 0.3333, 0.1667, 0.2151], ["Ga", 0.5, 0.5, 0.2151], ["Ga", 0.6667, 0.8333, 0.2151], ["Ga", 0.5, 0.0, 0.2151], ["Ga", 0.6667, 0.3333, 0.2151], ["Ga", 0.8333, 0.6667, 0.2151], ["Ga", 0.8333, 0.1667, 0.2151], ["N", 0.1667, 0.6667, 0.2283], ["N", 0.3333, 1.0, 0.2283], ["N", 0.1667, 0.1667, 0.2283], ["N", 0.3333, 0.5, 0.2283], ["N", 0.5, 0.8333, 0.2283], ["N", 0.5, 0.3333, 0.2283], ["N", 0.6667, 0.6667, 0.2283], ["N", 0.8333, 1.0, 0.2283], ["N", 0.6667, 0.1667, 0.2283], ["N", 0.8333, 0.5, 0.2283], ["N", 0.0, 0.8333, 0.2283], ["N", 1.0, 0.3333, 0.2283], ["H", 0.3333, 1.0, 0.2495], ["H", 0.1667, 0.1667, 0.2495], ["H", 0.3333, 0.5, 0.2495], ["H", 0.5, 0.8333, 0.2495], ["H", 0.6667, 0.6667, 0.2495], ["H", 0.6667, 0.1667, 0.2495], ["H", 0.8333, 0.5, 0.2495], ["H", 0.0, 0.8333, 0.2495], ["H", 1.0, 0.3333, 0.2495], ["O", 0.1806, 0.8295, 0.9642], ["Nb", 0.5068, 0.2296, 0.9358], ["O", 0.2843, 0.6262, 0.857], ["O", 0.3907, 0.0008, 0.7189], ["N", 0.6229, 0.3003, 0.6211], ["O", 0.5283, 0.4252, 0.8143], ["O", 0.7448, 0.9527, 0.7633], ["O", 0.0644, 0.6133, 0.8927], ["O", 0.5222, 0.1742, 0.8006], ["O", 0.483, 0.5027, 0.9649], ["O", 0.3433, 0.2068, 0.7208], ["N", 0.6632, 0.1966, 0.9151], ["Si", 0.652, 0.1736, 0.8167], ["Nb", 0.6786, 0.5089, 0.8896], ["O", 0.5988, 0.3676, 0.7598], ["N", 0.6751, 0.585, 0.6116], ["O", 0.8559, 0.6521, 0.9027], ["O", 0.6704, 0.3124, 0.9632], ["Nb", 0.6261, 0.6133, 0.8277], ["Nb", 0.5851, 0.8667, 0.6449], ["O", 0.1269, 0.691, 0.7243], ["Nb", 0.1549, 0.3725, 0.7714], ["N", 0.9708, 0.3549, 0.8547], ["Si", 0.0982, 0.4001, 0.683], ["O", 0.8012, 0.6216, 0.8349], ["O", 0.7526, 0.8603, 0.8428], ["Nb", 0.413, 0.6952, 0.8914], ["Nb", 0.8486, 0.1509, 0.7635], ["Nb", 0.1579, 0.1787, 0.7162], ["N", 0.0771, 0.0676, 0.6874], ["O", 0.067, 0.5313, 0.6176], ["O", 0.1995, 0.3569, 0.6999], ["Nb", 0.0725, 0.6705, 0.6471], ["O", 0.3143, 0.7306, 0.8017], ["O", 0.8474, 0.2184, 0.6178], ["O", 0.1905, 0.4689, 0.8125], ["O", 0.2098, 0.8338, 0.6738], ["O", 0.19, 0.3556, 0.9615], ["O", 0.5678, 0.8439, 0.8754], ["Si", 0.015, 0.5255, 0.7306], ["O", 0.0823, 0.0176, 0.7466], ["N", 0.1601, 0.8252, 0.6217], ["N", 0.8164, 0.7011, 0.9604], ["N", 0.0411, 0.2334, 0.7459], ["Nb", 0.7141, 0.6297, 0.6488], ["O", 0.3426, 0.7849, 0.9124], ["O", 0.3157, 0.1211, 0.6174], ["O", 0.9791, 0.2742, 0.7937], ["N", 0.933, 0.3253, 0.9091], ["O", 0.4584, 0.0027, 0.9592], ["Nb", 0.7739, 0.9229, 0.8025], ["Nb", 0.3219, 0.8244, 0.7025], ["O", 0.0332, 0.7846, 0.8609], ["Nb", 0.2436, 0.7284, 0.7653], ["O", 0.6039, 0.2743, 0.712], ["O", 0.6044, 0.4641, 0.6689], ["Nb", 0.7542, 0.2236, 0.8818], ["Nb", 0.3447, 0.5089, 0.9457], ["O", 0.3296, 0.6466, 0.9634], ["O", 0.4969, 0.6422, 0.9168], ["O", 0.2681, 0.1339, 0.7943], ["Si", 0.2078, 0.5231, 0.6303], ["Si", 0.0187, 0.7338, 0.893], ["O", 0.4604, 0.8434, 0.6808], ["Nb", 0.1132, 0.9758, 0.7812], ["O", 0.6765, 0.856, 0.9624], ["Nb", 0.0767, 0.4553, 0.8879], ["N", 0.1746, 0.5487, 0.6641], ["Nb", 0.9775, 0.417, 0.8199], ["Nb", 0.3333, 0.9935, 0.6386], ["O", 0.5891, 0.7107, 0.6585], ["Nb", 0.2975, 0.9037, 0.9344], ["Si", 0.704, 0.3416, 0.7391], ["O", 0.0278, 0.6086, 0.8221], ["O", 0.1954, 0.3799, 0.6196], ["O", 0.0043, 0.42, 0.7069], ["N", 0.7485, 0.2252, 0.751], ["O", 0.961, 0.0225, 0.7974], ["O", 0.3713, 0.076, 0.9148], ["O", 0.9598, 0.4628, 0.9626], ["N", 0.891, 0.6129, 0.6525], ["O", 0.0025, 0.0333, 0.6205], ["N", 0.1089, 0.5211, 0.7603], ["Nb", 0.8214, 0.8481, 0.9434], ["O", 0.1237, 0.8545, 0.9127], ["O", 0.792, 0.8591, 0.9006], ["Si", 0.3151, 0.6199, 0.8242], ["O", 0.8592, 0.8265, 0.6616], ["O", 0.3794, 0.2056, 0.9635], ["O", 0.7389, 0.3978, 0.8735], ["O", 0.5804, 0.5779, 0.8661], ["O", 0.8319, 0.1631, 0.9641], ["O", 0.8017, 0.0782, 0.8756], ["Si", 0.8361, 0.1979, 0.6504], ["Si", 0.4399, 0.1548, 0.7051], ["N", 0.5534, 0.3968, 0.9157], ["O", 0.7688, 0.274, 0.6675], ["O", 0.9938, 0.2572, 0.6648], ["O", 0.7856, 0.3325, 0.8114], ["O", 0.9774, 0.9959, 0.9614], ["N", 0.7643, 0.0227, 0.659], ["O", 0.2051, 0.8733, 0.7699], ["O", 0.3482, 0.6614, 0.6189], ["O", 0.2466, 0.4863, 0.9051], ["O", 0.665, 0.8585, 0.6127], ["Nb", 0.9414, 0.0109, 0.6565], ["O", 0.4675, 0.6375, 0.8219], ["Si", 0.7398, 0.912, 0.875], ["Si", 0.9701, 0.7129, 0.8315], ["Nb", 0.6154, 0.3011, 0.6573], ["O", 0.0111, 0.8257, 0.8075], ["O", 0.3289, 0.3734, 0.772], ["O", 0.7101, 0.7349, 0.7955], ["O", 0.6263, 0.1476, 0.8494], ["Nb", 0.4542, 0.296, 0.7861], ["N", 0.4782, 0.9666, 0.6241], ["Nb", 0.8301, 0.3003, 0.9447], ["N", 0.434, 0.1352, 0.6706], ["O", 0.8534, 0.4897, 0.7362], ["O", 0.3796, 0.7709, 0.74], ["O", 0.7113, 0.0691, 0.8054]]}, "structure_after_r2scan": {"lattice_angstrom": [[9.567, 5.524, 0.0], [-9.567, 5.524, 0.0], [0.0, 0.0, 48.3]], "sites_fractional": [["Ga", 0.0069, 0.501, 0.58], ["Ga", 0.1644, 0.8298, 0.5817], ["Ga", 0.0008, 0.0018, 0.5817], ["Ga", 0.175, 0.3371, 0.5814], ["Ga", 0.3411, 0.6694, 0.5801], ["Ga", 0.3349, 0.1637, 0.5802], ["Ga", 0.521, 0.5108, 0.5811], ["Ga", 0.6701, 0.8378, 0.5748], ["Ga", 0.5003, 0.9957, 0.5829], ["Ga", 0.6638, 0.3275, 0.5834], ["Ga", 0.8176, 0.6588, 0.5815], ["Ga", 0.8367, 0.1713, 0.5807], ["N", 0.1717, 0.6683, 0.5671], ["N", 0.3333, 0.9958, 0.5675], ["N", 0.1688, 0.1673, 0.5685], ["N", 0.3454, 0.5027, 0.5682], ["N", 0.4996, 0.8354, 0.5661], ["N", 0.5011, 0.3337, 0.5682], ["N", 0.67, 0.6743, 0.5632], ["N", 0.8405, 0.0079, 0.5669], ["N", 0.6653, 0.1634, 0.5682], ["N", 0.8345, 0.4972, 0.5697], ["N", 0.9938, 0.829, 0.5698], ["N", 0.0068, 0.3355, 0.5674], ["Ga", 0.1677, 0.6675, 0.5271], ["Ga", 0.3338, 0.9989, 0.5275], ["Ga", 0.1671, 0.1672, 0.5276], ["Ga", 0.3357, 0.5005, 0.5277], ["Ga", 0.4986, 0.834, 0.5264], ["Ga", 0.5002, 0.3336, 0.5277], ["Ga", 0.6666, 0.6666, 0.5248], ["Ga", 0.8356, 0.0025, 0.5267], ["Ga", 0.6656, 0.1657, 0.5279], ["Ga", 0.833, 0.4992, 0.5281], ["Ga", 0.9986, 0.8324, 0.5282], ["Ga", 0.0011, 0.3336, 0.5272], ["N", 0.0, 0.5, 0.5139], ["N", 0.1667, 0.8333, 0.5139], ["N", 0.0, 0.0, 0.5139], ["N", 0.1667, 0.3333, 0.5139], ["N", 0.3333, 0.6667, 0.5139], ["N", 0.3333, 0.1667, 0.5139], ["N", 0.5, 0.5, 0.5139], ["N", 0.6667, 0.8333, 0.5139], ["N", 0.5, 0.0, 0.5139], ["N", 0.6667, 0.3333, 0.5139], ["N", 0.8333, 0.6667, 0.5139], ["N", 0.8333, 0.1667, 0.5139], ["Ga", 0.0, 0.5, 0.4734], ["Ga", 0.1667, 0.8333, 0.4734], ["Ga", 0.0, 0.0, 0.4734], ["Ga", 0.1667, 0.3333, 0.4734], ["Ga", 0.3333, 0.6667, 0.4734], ["Ga", 0.3333, 0.1667, 0.4734], ["Ga", 0.5, 0.5, 0.4734], ["Ga", 0.6667, 0.8333, 0.4734], ["Ga", 0.5, 0.0, 0.4734], ["Ga", 0.6667, 0.3333, 0.4734], ["Ga", 0.8333, 0.6667, 0.4734], ["Ga", 0.8333, 0.1667, 0.4734], ["N", 0.1667, 0.6667, 0.4601], ["N", 0.3333, 1.0, 0.4601], ["N", 0.1667, 0.1667, 0.4601], ["N", 0.3333, 0.5, 0.4601], ["N", 0.5, 0.8333, 0.4601], ["N", 0.5, 0.3333, 0.4601], ["N", 0.6667, 0.6667, 0.4601], ["N", 0.8333, 1.0, 0.4601], ["N", 0.6667, 0.1667, 0.4601], ["N", 0.8333, 0.5, 0.4601], ["N", 0.0, 0.8333, 0.4601], ["N", 1.0, 0.3333, 0.4601], ["Ga", 0.1667, 0.6667, 0.4196], ["Ga", 0.3333, 1.0, 0.4196], ["Ga", 0.1667, 0.1667, 0.4196], ["Ga", 0.3333, 0.5, 0.4196], ["Ga", 0.5, 0.8333, 0.4196], ["Ga", 0.5, 0.3333, 0.4196], ["Ga", 0.6667, 0.6667, 0.4196], ["Ga", 0.8333, 1.0, 0.4196], ["Ga", 0.6667, 0.1667, 0.4196], ["Ga", 0.8333, 0.5, 0.4196], ["Ga", 0.0, 0.8333, 0.4196], ["Ga", 1.0, 0.3333, 0.4196], ["N", 0.0, 0.5, 0.4063], ["N", 0.1667, 0.8333, 0.4063], ["N", 0.0, 0.0, 0.4063], ["N", 0.1667, 0.3333, 0.4063], ["N", 0.3333, 0.6667, 0.4063], ["N", 0.3333, 0.1667, 0.4063], ["N", 0.5, 0.5, 0.4063], ["N", 0.6667, 0.8333, 0.4063], ["N", 0.5, 0.0, 0.4063], ["N", 0.6667, 0.3333, 0.4063], ["N", 0.8333, 0.6667, 0.4063], ["N", 0.8333, 0.1667, 0.4063], ["Ga", 0.0, 0.5, 0.3658], ["Ga", 0.1667, 0.8333, 0.3658], ["Ga", 0.0, 0.0, 0.3658], ["Ga", 0.1667, 0.3333, 0.3658], ["Ga", 0.3333, 0.6667, 0.3658], ["Ga", 0.3333, 0.1667, 0.3658], ["Ga", 0.5, 0.5, 0.3658], ["Ga", 0.6667, 0.8333, 0.3658], ["Ga", 0.5, 0.0, 0.3658], ["Ga", 0.6667, 0.3333, 0.3658], ["Ga", 0.8333, 0.6667, 0.3658], ["Ga", 0.8333, 0.1667, 0.3658], ["N", 0.1667, 0.6667, 0.3526], ["N", 0.3333, 1.0, 0.3526], ["N", 0.1667, 0.1667, 0.3526], ["N", 0.3333, 0.5, 0.3526], ["N", 0.5, 0.8333, 0.3526], ["N", 0.5, 0.3333, 0.3526], ["N", 0.6667, 0.6667, 0.3526], ["N", 0.8333, 1.0, 0.3526], ["N", 0.6667, 0.1667, 0.3526], ["N", 0.8333, 0.5, 0.3526], ["N", 0.0, 0.8333, 0.3526], ["N", 1.0, 0.3333, 0.3526], ["H", 0.3333, 1.0, 0.3314], ["H", 0.1667, 0.1667, 0.3314], ["H", 0.3333, 0.5, 0.3314], ["H", 0.5, 0.8333, 0.3314], ["H", 0.6667, 0.6667, 0.3314], ["H", 0.6667, 0.1667, 0.3314], ["H", 0.8333, 0.5, 0.3314], ["H", 0.0, 0.8333, 0.3314], ["H", 1.0, 0.3333, 0.3314], ["Ga", 0.9955, 0.4978, 0.0006], ["Ga", 0.1634, 0.8327, 0.0011], ["Ga", 0.9973, 0.9971, 0.9988], ["Ga", 0.1648, 0.3321, 1.0], ["Ga", 0.3305, 0.6653, 0.0015], ["Ga", 0.3337, 0.169, 0.0008], ["Ga", 0.4998, 0.5011, 0.0025], ["Ga", 0.6639, 0.8322, 0.9998], ["Ga", 0.4932, 0.9988, 0.9977], ["Ga", 0.6652, 0.3331, 0.0022], ["Ga", 0.8296, 0.6677, 0.9975], ["Ga", 0.8315, 0.1612, 0.0029], ["N", 0.1628, 0.664, 0.0132], ["N", 0.3312, 0.0008, 0.0133], ["N", 0.1644, 0.1652, 0.0124], ["N", 0.33, 0.4986, 0.0144], ["N", 0.497, 0.8352, 0.0123], ["N", 0.5003, 0.3345, 0.0144], ["N", 0.6649, 0.6677, 0.0139], ["N", 0.8322, 0.9967, 0.014], ["N", 0.6617, 0.162, 0.0132], ["N", 0.8311, 0.502, 0.0132], ["N", 0.9976, 0.832, 0.0131], ["N", 0.999, 0.3321, 0.0136], ["Ga", 0.166, 0.6663, 0.0538], ["Ga", 0.3336, 0.0001, 0.0536], ["Ga", 0.1658, 0.1661, 0.0533], ["Ga", 0.3327, 0.4996, 0.0543], ["Ga", 0.5004, 0.8344, 0.0532], ["Ga", 0.5, 0.3336, 0.0544], ["Ga", 0.6674, 0.6674, 0.0537], ["Ga", 0.8335, 0.9989, 0.054], ["Ga", 0.6651, 0.1651, 0.0538], ["Ga", 0.8333, 0.5016, 0.0536], ["Ga", 0.999, 0.833, 0.0533], ["Ga", 0.0006, 0.3337, 0.0539], ["N", 0.0, 0.5, 0.067], ["N", 0.1667, 0.8333, 0.067], ["N", 0.0, 0.0, 0.067], ["N", 0.1667, 0.3333, 0.067], ["N", 0.3333, 0.6667, 0.067], ["N", 0.3333, 0.1667, 0.067], ["N", 0.5, 0.5, 0.067], ["N", 0.6667, 0.8333, 0.067], ["N", 0.5, 0.0, 0.067], ["N", 0.6667, 0.3333, 0.067], ["N", 0.8333, 0.6667, 0.067], ["N", 0.8333, 0.1667, 0.067], ["Ga", 0.0, 0.5, 0.1075], ["Ga", 0.1667, 0.8333, 0.1075], ["Ga", 0.0, 0.0, 0.1075], ["Ga", 0.1667, 0.3333, 0.1075], ["Ga", 0.3333, 0.6667, 0.1075], ["Ga", 0.3333, 0.1667, 0.1075], ["Ga", 0.5, 0.5, 0.1075], ["Ga", 0.6667, 0.8333, 0.1075], ["Ga", 0.5, 0.0, 0.1075], ["Ga", 0.6667, 0.3333, 0.1075], ["Ga", 0.8333, 0.6667, 0.1075], ["Ga", 0.8333, 0.1667, 0.1075], ["N", 0.1667, 0.6667, 0.1208], ["N", 0.3333, 1.0, 0.1208], ["N", 0.1667, 0.1667, 0.1208], ["N", 0.3333, 0.5, 0.1208], ["N", 0.5, 0.8333, 0.1208], ["N", 0.5, 0.3333, 0.1208], ["N", 0.6667, 0.6667, 0.1208], ["N", 0.8333, 1.0, 0.1208], ["N", 0.6667, 0.1667, 0.1208], ["N", 0.8333, 0.5, 0.1208], ["N", 0.0, 0.8333, 0.1208], ["N", 1.0, 0.3333, 0.1208], ["Ga", 0.1667, 0.6667, 0.1613], ["Ga", 0.3333, 1.0, 0.1613], ["Ga", 0.1667, 0.1667, 0.1613], ["Ga", 0.3333, 0.5, 0.1613], ["Ga", 0.5, 0.8333, 0.1613], ["Ga", 0.5, 0.3333, 0.1613], ["Ga", 0.6667, 0.6667, 0.1613], ["Ga", 0.8333, 1.0, 0.1613], ["Ga", 0.6667, 0.1667, 0.1613], ["Ga", 0.8333, 0.5, 0.1613], ["Ga", 0.0, 0.8333, 0.1613], ["Ga", 1.0, 0.3333, 0.1613], ["N", 0.0, 0.5, 0.1746], ["N", 0.1667, 0.8333, 0.1746], ["N", 0.0, 0.0, 0.1746], ["N", 0.1667, 0.3333, 0.1746], ["N", 0.3333, 0.6667, 0.1746], ["N", 0.3333, 0.1667, 0.1746], ["N", 0.5, 0.5, 0.1746], ["N", 0.6667, 0.8333, 0.1746], ["N", 0.5, 0.0, 0.1746], ["N", 0.6667, 0.3333, 0.1746], ["N", 0.8333, 0.6667, 0.1746], ["N", 0.8333, 0.1667, 0.1746], ["Ga", 0.0, 0.5, 0.2151], ["Ga", 0.1667, 0.8333, 0.2151], ["Ga", 0.0, 0.0, 0.2151], ["Ga", 0.1667, 0.3333, 0.2151], ["Ga", 0.3333, 0.6667, 0.2151], ["Ga", 0.3333, 0.1667, 0.2151], ["Ga", 0.5, 0.5, 0.2151], ["Ga", 0.6667, 0.8333, 0.2151], ["Ga", 0.5, 0.0, 0.2151], ["Ga", 0.6667, 0.3333, 0.2151], ["Ga", 0.8333, 0.6667, 0.2151], ["Ga", 0.8333, 0.1667, 0.2151], ["N", 0.1667, 0.6667, 0.2283], ["N", 0.3333, 1.0, 0.2283], ["N", 0.1667, 0.1667, 0.2283], ["N", 0.3333, 0.5, 0.2283], ["N", 0.5, 0.8333, 0.2283], ["N", 0.5, 0.3333, 0.2283], ["N", 0.6667, 0.6667, 0.2283], ["N", 0.8333, 1.0, 0.2283], ["N", 0.6667, 0.1667, 0.2283], ["N", 0.8333, 0.5, 0.2283], ["N", 0.0, 0.8333, 0.2283], ["N", 1.0, 0.3333, 0.2283], ["H", 0.3333, 1.0, 0.2495], ["H", 0.1667, 0.1667, 0.2495], ["H", 0.3333, 0.5, 0.2495], ["H", 0.5, 0.8333, 0.2495], ["H", 0.6667, 0.6667, 0.2495], ["H", 0.6667, 0.1667, 0.2495], ["H", 0.8333, 0.5, 0.2495], ["H", 0.0, 0.8333, 0.2495], ["H", 1.0, 0.3333, 0.2495], ["O", 0.1755, 0.829, 0.9632], ["Nb", 0.5013, 0.2238, 0.9365], ["O", 0.2928, 0.6068, 0.8556], ["O", 0.3902, 0.9783, 0.7181], ["N", 0.6207, 0.2923, 0.6211], ["O", 0.5155, 0.3752, 0.8145], ["O", 0.7421, 0.9222, 0.7651], ["O", 0.0781, 0.6063, 0.8864], ["O", 0.521, 0.1388, 0.8002], ["O", 0.48, 0.5013, 0.9646], ["O", 0.3431, 0.1836, 0.721], ["N", 0.6531, 0.1841, 0.9164], ["Si", 0.6543, 0.1481, 0.817], ["Nb", 0.6818, 0.4982, 0.89], ["O", 0.5965, 0.334, 0.76], ["N", 0.6716, 0.5791, 0.6112], ["O", 0.8655, 0.6298, 0.9024], ["O", 0.6657, 0.31, 0.9635], ["Nb", 0.6135, 0.5637, 0.8261], ["Nb", 0.5818, 0.8539, 0.6441], ["O", 0.1223, 0.6621, 0.7231], ["Nb", 0.1491, 0.3401, 0.7711], ["N", 0.9723, 0.3277, 0.8545], ["Si", 0.0985, 0.3817, 0.6826], ["O", 0.7942, 0.5843, 0.8327], ["O", 0.7857, 0.8865, 0.8446], ["Nb", 0.411, 0.6859, 0.8904], ["Nb", 0.842, 0.1182, 0.7634], ["Nb", 0.1585, 0.1597, 0.7157], ["N", 0.0788, 0.0552, 0.6863], ["O", 0.0667, 0.5233, 0.6177], ["O", 0.1991, 0.338, 0.6998], ["Nb", 0.072, 0.6624, 0.647], ["O", 0.3193, 0.7028, 0.8002], ["O", 0.8477, 0.2086, 0.6175], ["O", 0.1848, 0.4408, 0.8122], ["O", 0.2047, 0.8205, 0.6741], ["O", 0.1868, 0.3536, 0.9616], ["O", 0.5721, 0.8231, 0.8735], ["Si", 0.0121, 0.498, 0.7302], ["O", 0.0783, 0.988, 0.7448], ["N", 0.1575, 0.8151, 0.6213], ["N", 0.8168, 0.6904, 0.9596], ["N", 0.0356, 0.2055, 0.7452], ["Nb", 0.71, 0.6165, 0.6485], ["O", 0.3511, 0.7848, 0.9112], ["O", 0.3139, 0.1108, 0.6173], ["O", 0.9743, 0.2465, 0.7931], ["N", 0.9234, 0.3319, 0.9094], ["O", 0.4562, 0.9964, 0.9592], ["Nb", 0.7815, 0.9014, 0.8046], ["Nb", 0.3153, 0.8006, 0.7016], ["O", 0.0214, 0.7676, 0.8583], ["Nb", 0.2444, 0.6982, 0.7642], ["O", 0.6034, 0.252, 0.7114], ["O", 0.5991, 0.4513, 0.6686], ["Nb", 0.7466, 0.2085, 0.8837], ["Nb", 0.3405, 0.5061, 0.9457], ["O", 0.326, 0.646, 0.9628], ["O", 0.4927, 0.6299, 0.9156], ["O", 0.2659, 0.09, 0.7923], ["Si", 0.2074, 0.5146, 0.6305], ["Si", 0.0232, 0.7187, 0.8902], ["O", 0.4517, 0.8256, 0.6788], ["Nb", 0.1045, 0.9398, 0.7788], ["O", 0.6769, 0.847, 0.962], ["Nb", 0.073, 0.4377, 0.887], ["N", 0.1743, 0.5335, 0.6645], ["Nb", 0.9764, 0.3909, 0.8197], ["Nb", 0.3331, 0.9838, 0.6381], ["O", 0.5837, 0.6973, 0.6576], ["Nb", 0.297, 0.8971, 0.9341], ["Si", 0.7027, 0.3118, 0.7387], ["O", 0.0276, 0.5831, 0.8222], ["O", 0.1963, 0.3732, 0.6191], ["O", 0.999, 0.3929, 0.7063], ["N", 0.7419, 0.1913, 0.7501], ["O", 0.9674, 0.9995, 0.796], ["O", 0.3617, 0.0696, 0.9157], ["O", 0.9559, 0.4608, 0.9631], ["N", 0.8886, 0.604, 0.6504], ["O", 0.9983, 0.02, 0.6202], ["N", 0.1074, 0.4927, 0.7594], ["Nb", 0.8214, 0.8382, 0.9434], ["O", 0.1287, 0.8391, 0.9097], ["O", 0.7912, 0.8338, 0.9006], ["Si", 0.3146, 0.5903, 0.8228], ["O", 0.8525, 0.8141, 0.6617], ["O", 0.3747, 0.2035, 0.9636], ["O", 0.7267, 0.3787, 0.8728], ["O", 0.5833, 0.5579, 0.8644], ["O", 0.8307, 0.1619, 0.9641], ["O", 0.7949, 0.063, 0.8835], ["Si", 0.8354, 0.1865, 0.65], ["Si", 0.4391, 0.1326, 0.7046], ["N", 0.5511, 0.3892, 0.9159], ["O", 0.7705, 0.2659, 0.6667], ["O", 0.9938, 0.2412, 0.6637], ["O", 0.7846, 0.3074, 0.811], ["O", 0.9767, 0.9879, 0.961], ["N", 0.7609, 0.0114, 0.6587], ["O", 0.1926, 0.8331, 0.7678], ["O", 0.3457, 0.6552, 0.619], ["O", 0.242, 0.4766, 0.9054], ["O", 0.6613, 0.8473, 0.6121], ["Nb", 0.9384, 0.9979, 0.6561], ["O", 0.4588, 0.591, 0.8194], ["Si", 0.7443, 0.9024, 0.8768], ["Si", 0.9625, 0.6835, 0.8295], ["Nb", 0.6149, 0.2909, 0.6573], ["O", 0.9936, 0.7858, 0.8039], ["O", 0.3192, 0.3331, 0.7723], ["O", 0.7059, 0.7106, 0.7988], ["O", 0.63, 0.1262, 0.8498], ["Nb", 0.4472, 0.2529, 0.7849], ["N", 0.4768, 0.9573, 0.6231], ["Nb", 0.8245, 0.2992, 0.9456], ["N", 0.433, 0.1206, 0.6701], ["O", 0.8505, 0.4611, 0.7363], ["O", 0.3778, 0.7445, 0.7382], ["O", 0.7148, 0.0465, 0.8053]]}, "definitions": "The barrier for holes is the channel's valence edge less the insulator's, and that for electrons is the insulator's conduction edge less the channel's. By our own rule, the glass's valence edge passes over one filled level for every 20 anions, which in oxides usually puts it 0.2 to 0.7 eV under the highest, and with nitrogen can put it further. Its conduction edge passes over up to as many empty levels that are spread over fewer than ten atoms.", "run_times": ["r²SCAN and HSE06 on the channel's crystal (4 atoms): 11 s on 16 vCPUs (Intel Xeon).", "melt, quench and vibrations of the glass with PET-MAD, 6 runs (107 atoms): 812 to 2,310 s each on 4 vCPUs (AMD EPYC, Intel Xeon).", "r²SCAN relaxation of the glass in the DFT code, 6 runs (107 atoms): 231 to 570 s each on 16 vCPUs (AMD EPYC, Intel Xeon).", "levels of the glass in the DFT code, once with HSE06 and twice with dielectric-dependent PBE0, 6 runs (107 atoms): 359 to 944 s each on 16 vCPUs (AMD EPYC, Intel Xeon).", "melt and quench of the insulator on the channel with PET-MAD, 10 runs (289 atoms): 555 to 2,943 s each on 16 vCPUs (AMD EPYC, Intel Xeon).", "r²SCAN relaxation of the stack in the DFT code, 10 runs (379 atoms): 423 to 1,309 s each on 16 vCPUs (AMD EPYC, Intel Xeon)."]}